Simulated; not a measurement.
{"formula": "Cs2TlYBr6", "space_group": "P2_1/c", "property": "orbital make-up of the electronic states", "method": {"name": "r²SCAN+rVV10, with Löwdin's projections of the states", "program": "our DFT code", "known_error": "In our tests on 61 crystals, our DFT code and VASP agreed within 0.05 eV on a centre and 1 point on a share nine times in ten, but another choice of orbitals often changes a share by 10 to 60% of itself, and typically moves a centre by 0.1 eV, or by 0.3 for an early metal's d and 0.7 for a metal's p."}, "notes": ["Our DFT code projects the states on free atoms' orbitals, made orthogonal by Löwdin's method, and our own script averages over energy, so counts and shares are approximate.", "A shell's centre is the mean energy of the middle 80% of its filled states, over all its element's atoms, and its marks are the means around their 10% and 90% points. Its count includes its share of the bonds, so a formally empty shell has one too.", "Energies are from the valence-band top, and states are counted down to −17 eV. A shell may have gaps between its marks, so its centre is a mean and needn't be a level. Weight in a distant band can pull a mark far out, and the centre too.", "The shares of the highest filled and the lowest empty state are means over any states that are degenerate with them. Those within 0.3 eV can differ, since a flatter band nearby can outweigh that state.", "The rest of the states lies in shells that aren't named, such as most elements' outer s, or in no orbital, as between the atoms. Most metals' empty p shells aren't projected on, so their neighbours' counts and shares take in part of that weight.", "The empty d shell of Cs isn't projected on, so the other atoms' shares take in part of that weight.", "The d shell of Y is wide enough to take in part of the neighbours' states, so its weight in the filled states can be too high.", "These states are calculated without spin–orbit coupling, which would split Br 4p, Cs 5p and Tl 6p.", "The remaining notes are on the crystal's structure and ground state.", "The gap of a halide in r²SCAN+rVV10 is typically 25 to 35% too narrow, by our tests.", "With spin–orbit coupling a gap in r²SCAN+rVV10 is usually too narrow, so it needn't be nearer the real one than the gap without."], "values": {"filled_shells": {"Cs 5p": {"electrons_per_atom": 6.0, "centre_eV": -6.91, "lower_mark_eV": -7.0, "upper_mark_eV": -6.9}, "Tl 6s": {"electrons_per_atom": 1.9, "centre_eV": -3.22, "lower_mark_eV": -4.5, "upper_mark_eV": -0.2}, "Tl 6p": {"electrons_per_atom": 0.8, "centre_eV": null, "lower_mark_eV": null, "upper_mark_eV": -1.3}, "Y 4d": {"electrons_per_atom": 1.7, "centre_eV": null, "lower_mark_eV": null, "upper_mark_eV": -1.4}, "Br 4p": {"electrons_per_atom": 5.5, "centre_eV": -1.48, "lower_mark_eV": -2.5, "upper_mark_eV": -0.7}}, "shares_within_0.3_eV_of_the_valence_band_top_percent": {"Br 4p": 69, "Tl 6s": 26, "Y 4d": 2, "the rest": 2}, "shares_within_0.3_eV_of_the_conduction_band_bottom_percent": {"Y 4d": 60, "Tl 6p": 23, "Br 4p": 5, "the rest": 11}, "shares_of_the_highest_filled_state_percent": {"Br 4p": 70, "Tl 6s": 29, "the rest": 2}, "shares_of_the_lowest_empty_state_percent": {"Y 4d": 53, "Tl 6p": 30, "Br 4p": 2, "the rest": 15}}, "structure": {"cell": {"a": 7.804, "b": 8.564, "c": 13.978, "beta": 122.96}, "sites": [["Cs", "4e", 0.2208, 0.0769, 0.7533], ["Tl", "2a", 0, 0, 0], ["Y", "2d", 0.5, 0, 0.5], ["Br", "4e", 0.1647, 0.17, 0.4648], ["Br", "4e", 0.2945, 0.7174, 0.4635], ["Br", "4e", 0.3426, 0.0121, 0.2672]], "relaxed_in": "r²SCAN+rVV10", "starting_structure": "a calculated one from the Alexandria database"}, "ground_state": {"method": "r²SCAN+rVV10", "program": "our DFT code", "energy_above_hull_meV_per_atom": 22, "magnetic_order": "none"}, "notes_on_the_results": {"notes": ["Part of Tl 6p lies far down, among the s bands, which pull its lower mark down to −13.7 eV, and can pull its centre too, which comes out at −4.35 eV, so neither is given as a value.", "Part of Y 4d lies far down, among the s bands, which pull its lower mark down to −13.2 eV, and can pull its centre too, which comes out at −3.08 eV, so neither is given as a value.", "The highest energy at which Cs 5p holds most of the states is −6.82 eV, and the next band begins 2.20 eV above that."]}, "run_times": {"this_property": ["Our DFT code, r²SCAN+rVV10 single point with density of states (20 atoms, 36 k-points, 245-point k-mesh for the density of states): 63 s on 16 vCPUs (AMD EPYC)."]}}